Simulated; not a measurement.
{"formula": "Zr2Cu2Ga3", "space_group": "Cmcm", "property": "plasma frequency and Fermi velocity", "method": {"name": "r²SCAN", "program": "The DFT code and BoltzTraP2 26.3.1", "known_error": "In our tests on 28 metals, its plasma frequencies missed the measured ones by 13% in the median and were mostly too high, most of all in the magnets Fe and FeSn, at 1.7 and 2.6 times the measured."}, "notes": ["BoltzTraP2 interpolated the bands from 436 irreducible k-points. The sums over the Fermi surface are at 300 K, without spin–orbit coupling. The plasma frequency is Drude's, unscreened. All electrons are taken to have one mean free path λ, which isn't calculated. Correlations that make electrons heavier are left out."], "values": {"plasma_frequency_eV": 2.84, "rms_fermi_velocity_1e5_m_per_s": 4.58, "resistivity_times_mean_free_path_1e-16_ohm_m2": 29.8, "lowest_plasma_frequency_eV": 2.12, "highest_plasma_frequency_eV": 3.62, "resistivity_times_mean_free_path_along_best_axis_1e-16_ohm_m2": 19.0, "resistivity_times_mean_free_path_along_worst_axis_1e-16_ohm_m2": 48.4}, "structure": {"cell": {"a": 4.035, "b": 17.434, "c": 6.495}, "sites": [["Zr", "4c", 0, 0.0454, 0.25], ["Zr", "4c", 0, 0.8433, 0.25], ["Cu", "8f", 0, 0.3051, 0.5536], ["Ga", "4c", 0, 0.2175, 0.25], ["Ga", "8f", 0, 0.4351, 0.0606]], "relaxed_in": "r²SCAN", "starting_structure": "a calculated one from the Alexandria database"}, "ground_state": {"method": "r²SCAN", "program": "dft", "energy_above_hull_meV_per_atom": 9, "magnetic_order": "none"}, "notes_on_the_results": {"notes": ["The plasma frequency is 3.62 eV along a, 2.56 along c and 2.12 along b, with a root mean square of 2.84. On their own k-mesh, these sums have 0.24 states per eV and atom at the Fermi level.", "The resistivity times λ is 19.0 × 10⁻¹⁶ Ω m² along a, 36.4 along c and 48.4 along b, with a harmonic mean of 29.8."]}, "run_times": {"this_property": ["r²SCAN single point with band energies, 5 runs (14 atoms, 200 k-points): from 11 s (bands at 80 k-points) to 30 s (bands at 320 k-points) on 16 vCPUs (AMD EPYC), summing to 1.9 min.", "BoltzTraP2, band interpolation and Boltzmann transport, 3 runs (14 atoms, 7 bands): from 3 s (186 irreducible k-points) to 4 s (436 irreducible k-points) on 4 vCPUs (AMD EPYC), summing to 11 s.", "Together these used 30 vCPU-minutes."]}}